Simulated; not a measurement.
{"material": "amorphous SiO₂/largely crystalline HfO₂ with an oxide layer of 75% Ge and 25% Nb", "family": "dipole layers between amorphous silica and largely crystalline hafnia", "design": {"dopant": "Nb", "codopant": "Ge", "share": 75}, "added_cations_1e14_per_cm2": {"Ge": 5.44, "Nb": 1.81}, "method": "Learned potentials made this structure. NEP89 quenched the two films, and PET-MAD relaxed them, and then, with every mass set to 25 u, melted the middle of the stack at 5000 K, held it at 3200 K for 4.5 ps, cooled it to 1400 K in 9 ps and then to 100 K, and relaxed it. r²SCAN at 500 eV (PAW, Γ point, dipole correction) then relaxed it for up to 12 steps, towards 0.12 eV/Å. Atoms tagged 0 stayed where the potentials put them, and those tagged 2 moved as one body. The undoped stacks' and crystalline oxides' values were calculated beforehand in the DFT code, with the same PAW files. A threshold shift is the vacuum step of a blank, which is the same stack with a layer of HfO₂, less this stack's.", "check_against_measurements": "This method missed its check: for six elements, differences between mean shifts were 0.32 V off, where 0.25 was allowed and predicting no change gives 0.44. That supports a large change's direction, and not its size. The other quantities are unchecked. No measured shift was compared for Ge. No measured shift was compared for Nb.", "limits": "There is no silicon channel, gate metal or fixed charge, and the layer was put at the interface by hand. The potentials have no explicit long-range electrostatics. PET-MAD's energies favour large dipoles more than r²SCAN's do, so it probably exaggerates differences between layers. The slab's free faces can set its gap. The melt's height is fixed by an assumed volume for each oxide, which the added thickness mostly repeats.", "note": "This is one small glass. Its step scatters from glass to glass by 0.6 to 1.2 V, depending on the layer, so only the mean of many is a prediction. A state's shares are as the DFT code divides it among the atoms, and another division would give other shares.", "zero_of_the_shifts": "The blank only adds HfO₂ to HfO₂, which should shift nothing, yet its vacuum step lies 0.26 ± 0.05 V from that of the stack with no layer, for an unknown cause. So the zero of these shifts is unsure by about that much, and those from the blank were mostly more negative than the measured ones. This layer's mean shift is negative from the blank and positive from the stack with no layer, so the calculation doesn't show which way it moves a threshold.", "threshold_shift_of_all_cells_V": {"mean": -0.084, "standard_error": 0.078, "cells": 128, "mean_from_the_stack_with_no_layer": 0.18}, "r2SCAN": {"vacuum_step_hafnia_less_silica_eV": -2.225, "slab_gap_eV": 2.782, "highest_filled_state_shares": {"O": 0.95, "Si": 0.0, "Hf": 0.03, "Ge": 0.02, "Nb": 0.0}, "lowest_empty_state_shares": {"O": 0.32, "Si": 0.0, "Hf": 0.05, "Ge": 0.01, "Nb": 0.63}, "threshold_shift_V": 1.477, "largest_force_left_eV_per_angstrom": 0.042, "dopants": {"Ge": {"effective_coordination_number": 4.1, "oxygen_bond_angstrom": 1.76, "share_of_its_oxygens_on_Si": 0.21, "share_of_its_oxygens_on_Hf": 0.62}, "Nb": {"effective_coordination_number": 5.46, "oxygen_bond_angstrom": 1.963, "share_of_its_oxygens_on_Si": 0.0, "share_of_its_oxygens_on_Hf": 0.7}}, "Si_O_Si_bridges": 44, "oxygens_on_one_Si": 8, "O_O_bonds": 0}, "structure_from_the_learned_potentials": {"cell_angstrom": [10.5, 10.5, 29.0], "elements": "O Si Si O Si Si O O O O O O O O Si Si O Si O O Si O Si O O O O O O O O O Si Si Si Si O Si O O O O O O O O O Si Si Si O O Si O Si Si Si O O Si O Si O O O O O O O O Si O O O O Hf O Hf Hf O O Hf O O Hf O O O O O O O O O Hf O O O O Hf Hf O Hf Hf Hf O O Hf O Hf O O Hf Hf Hf O Hf O Hf Hf O Hf O O O O O O O O O O O O Hf O O Hf O O Hf Hf O O O Ge Ge O O Nb Ge O O O Ge O O O O O O Ge O Ge O Nb O O O", "tags": "0011110101001001111010101000011110000011100111111000010001011110000010012121122121112112222211121212122112222122222112121111111221211112222112121111111111111111111111111", "positions_angstrom": [[3.792, 8.636, 7.628], [7.759, 6.128, 5.895], [9.723, 1.114, 9.459], [6.583, 9.404, 11.699], [0.365, 8.638, 9.034], [2.423, 9.528, 11.143], [2.529, 9.743, 5.698], [4.154, 5.017, 9.813], [0.84, 8.974, 7.502], [9.839, 7.346, 9.006], [9.82, 1.981, 8.03], [0.315, 0.647, 6.01], [1.573, 8.492, 10.164], [5.934, 2.507, 5.604], [5.158, 8.145, 8.369], [7.126, 0.383, 11.279], [8.515, 3.118, 11.599], [3.132, 1.34, 9.053], [5.885, 0.989, 10.432], [5.305, 6.587, 7.986], [1.044, 0.382, 13.666], [7.894, 6.068, 7.506], [6.528, 5.903, 12.647], [7.062, 10.428, 5.558], [6.623, 4.924, 11.366], [6.581, 5.103, 5.446], [7.075, 1.338, 7.756], [5.059, 8.904, 5.321], [7.426, 7.683, 5.486], [5.151, 8.307, 9.912], [3.758, 8.94, 11.887], [8.306, 0.732, 10.203], [7.66, 4.018, 10.542], [0.003, 4.905, 6.033], [1.467, 10.311, 6.783], [2.9, 5.617, 5.828], [6.392, 8.9, 7.626], [5.436, 4.038, 5.912], [5.816, 5.153, 13.886], [5.546, 7.125, 12.279], [6.755, 3.164, 9.5], [0.161, 3.307, 5.88], [8.515, 2.015, 5.707], [0.691, 3.292, 16.169], [1.507, 9.993, 12.396], [0.052, 2.052, 10.512], [2.853, 2.803, 9.75], [10.048, 2.628, 11.961], [6.088, 1.753, 8.991], [7.073, 1.446, 6.138], [10.377, 5.223, 7.632], [4.625, 1.343, 8.336], [3.629, 8.592, 5.992], [8.71, 4.974, 9.737], [6.535, 8.962, 5.987], [9.963, 1.967, 6.41], [4.356, 5.309, 8.251], [0.111, 3.953, 12.679], [9.2, 5.596, 5.312], [3.235, 4.053, 10.761], [2.944, 0.258, 10.237], [5.261, 8.484, 11.494], [10.264, 10.104, 9.389], [1.372, 5.433, 5.36], [4.016, 4.548, 5.24], [2.956, 5.472, 7.453], [5.168, 4.098, 7.527], [2.117, 0.875, 7.857], [0.051, 1.506, 13.034], [3.246, 7.139, 5.42], [9.157, 5.873, 8.485], [7.612, 0.926, 12.709], [4.243, 7.381, 23.76], [9.858, 9.334, 17.731], [0.746, 10.195, 23.715], [5.721, 0.331, 19.665], [4.209, 9.269, 20.067], [0.745, 3.575, 22.225], [4.246, 8.827, 22.238], [0.732, 3.759, 20.083], [5.997, 4.99, 21.743], [2.628, 5.286, 19.604], [7.706, 6.204, 20.144], [4.171, 6.601, 19.771], [4.244, 3.574, 22.227], [7.8, 3.299, 17.122], [0.322, 6.626, 13.239], [5.997, 10.24, 21.753], [0.744, 4.94, 23.7], [7.743, 10.194, 23.714], [7.747, 4.941, 23.7], [2.495, 4.989, 21.744], [7.962, 3.711, 19.94], [4.239, 1.587, 16.495], [2.374, 10.391, 19.625], [7.742, 2.137, 23.756], [9.088, 5.261, 15.223], [7.742, 7.381, 23.758], [5.738, 2.292, 14.27], [5.994, 6.236, 23.33], [4.364, 8.312, 18.152], [4.243, 2.135, 23.758], [0.745, 8.828, 22.24], [2.042, 4.97, 16.247], [4.396, 2.959, 17.911], [2.496, 2.46, 21.942], [9.495, 7.714, 21.948], [7.745, 8.828, 22.238], [9.494, 10.24, 21.758], [5.785, 5.428, 19.638], [5.994, 7.714, 21.947], [2.494, 10.241, 21.755], [9.494, 6.235, 23.33], [9.493, 0.993, 23.339], [2.494, 6.236, 23.33], [0.609, 9.149, 20.144], [9.542, 5.226, 19.666], [0.745, 2.137, 23.754], [9.578, 10.396, 19.564], [5.994, 0.989, 23.336], [9.992, 4.132, 18.034], [9.151, 9.638, 15.846], [6.102, 2.023, 18.55], [5.59, 4.525, 17.968], [0.82, 6.318, 19.622], [2.343, 8.789, 18.414], [0.736, 1.217, 19.837], [9.494, 2.462, 21.944], [4.249, 10.193, 23.712], [7.814, 0.971, 19.848], [4.246, 4.94, 23.7], [4.219, 3.956, 20.07], [9.224, 6.862, 18.281], [1.822, 0.93, 17.604], [0.779, 7.559, 17.988], [9.496, 4.989, 21.742], [5.993, 2.461, 21.943], [7.744, 3.576, 22.225], [2.495, 7.715, 21.948], [0.128, 10.071, 14.728], [4.465, 3.782, 14.08], [2.495, 0.991, 23.337], [7.973, 8.967, 19.978], [0.745, 7.381, 23.759], [2.366, 3.734, 18.119], [1.289, 5.209, 12.795], [7.256, 1.503, 14.308], [2.724, 6.268, 17.747], [2.029, 5.096, 11.216], [9.27, 3.647, 16.035], [9.287, 6.598, 14.091], [3.691, 9.329, 16.419], [3.896, 3.551, 12.145], [3.859, 4.112, 16.0], [7.822, 2.419, 18.708], [8.796, 7.93, 15.07], [9.466, 1.609, 18.106], [5.815, 9.675, 18.144], [7.582, 0.249, 15.476], [8.036, 6.409, 12.914], [6.215, 7.153, 18.277], [3.005, 0.426, 16.222], [2.315, 0.852, 14.607], [7.762, 7.549, 18.99], [0.763, 6.577, 16.29], [0.736, 2.575, 18.428], [8.632, 2.574, 14.652], [2.396, 4.945, 14.145], [3.888, 1.263, 19.389]]}, "structure_after_r2SCAN": {"cell_angstrom": [10.5, 10.5, 29.0], "elements": "O Si Si O Si Si O O O O O O O O Si Si O Si O O Si O Si O O O O O O O O O Si Si Si Si O Si O O O O O O O O O Si Si Si O O Si O Si Si Si O O Si O Si O O O O O O O O Si O O O O Hf O Hf Hf O O Hf O O Hf O O O O O O O O O Hf O O O O Hf Hf O Hf Hf Hf O O Hf O Hf O O Hf Hf Hf O Hf O Hf Hf O Hf O O O O O O O O O O O O Hf O O Hf O O Hf Hf O O O Ge Ge O O Nb Ge O O O Ge O O O O O O Ge O Ge O Nb O O O", "tags": "0011110101001001111010101000011110000011100111111000010001011110000010012121122121112112222211121212122112222122222112121111111221211112222112121111111111111111111111111", "positions_angstrom": [[3.792, 8.636, 7.628], [7.759, 6.128, 5.895], [9.712, 1.101, 9.434], [6.529, 9.356, 11.632], [0.372, 8.631, 9.024], [2.383, 9.548, 11.082], [2.529, 9.743, 5.698], [4.118, 5.033, 9.803], [0.84, 8.974, 7.502], [9.828, 7.352, 9.01], [9.82, 1.981, 8.03], [0.315, 0.647, 6.01], [1.612, 8.461, 10.109], [5.934, 2.507, 5.604], [5.158, 8.145, 8.369], [7.117, 0.313, 11.201], [8.37, 3.114, 11.565], [3.127, 1.348, 9.021], [5.887, 1.007, 10.423], [5.305, 6.587, 7.986], [0.929, 0.414, 13.493], [7.894, 6.068, 7.506], [6.416, 5.915, 12.53], [7.062, 10.428, 5.558], [6.502, 4.955, 11.24], [6.581, 5.103, 5.446], [7.075, 1.338, 7.756], [5.059, 8.904, 5.321], [7.426, 7.683, 5.486], [5.038, 8.313, 9.904], [3.689, 9.004, 11.904], [8.287, 0.65, 10.12], [7.586, 4.047, 10.484], [0.003, 4.905, 6.033], [1.467, 10.311, 6.783], [2.9, 5.617, 5.828], [6.392, 8.9, 7.626], [5.436, 4.038, 5.912], [5.761, 5.109, 13.766], [5.386, 7.119, 12.256], [6.723, 3.179, 9.436], [0.161, 3.307, 5.88], [8.515, 2.015, 5.707], [0.532, 3.298, 15.87], [1.344, 10.006, 12.232], [-0.043, 2.117, 10.47], [2.777, 2.827, 9.62], [9.921, 2.688, 11.898], [6.081, 1.756, 8.973], [7.073, 1.446, 6.138], [10.377, 5.223, 7.632], [4.625, 1.343, 8.336], [3.629, 8.592, 5.992], [8.697, 4.976, 9.737], [6.535, 8.962, 5.987], [9.963, 1.967, 6.41], [4.356, 5.309, 8.251], [-0.04, 4.041, 12.592], [9.2, 5.596, 5.312], [3.111, 4.066, 10.63], [2.938, 0.298, 10.229], [5.166, 8.493, 11.479], [10.334, 10.119, 9.413], [1.372, 5.433, 5.36], [4.016, 4.548, 5.24], [2.956, 5.472, 7.453], [5.168, 4.098, 7.527], [2.117, 0.875, 7.857], [-0.033, 1.584, 12.951], [3.246, 7.139, 5.42], [9.157, 5.873, 8.485], [7.66, 0.8, 12.631], [4.036, 7.352, 23.4], [9.689, 9.342, 17.444], [0.538, 10.166, 23.356], [5.55, 0.289, 19.303], [4.013, 9.246, 19.715], [0.538, 3.546, 21.866], [4.038, 8.798, 21.878], [0.514, 3.733, 19.743], [5.79, 4.961, 21.384], [2.442, 5.295, 19.273], [7.506, 6.214, 19.814], [3.985, 6.587, 19.464], [4.037, 3.545, 21.868], [7.617, 3.354, 16.808], [0.197, 6.725, 12.975], [5.79, 10.211, 21.394], [0.537, 4.912, 23.341], [7.535, 10.166, 23.355], [7.54, 4.913, 23.341], [2.288, 4.96, 21.385], [7.762, 3.71, 19.593], [4.155, 1.536, 16.204], [2.191, 10.392, 19.278], [7.535, 2.108, 23.396], [8.937, 5.31, 14.952], [7.535, 7.353, 23.399], [5.604, 2.244, 13.965], [5.786, 6.208, 22.971], [4.158, 8.264, 17.809], [4.035, 2.106, 23.399], [0.538, 8.8, 21.881], [1.865, 4.989, 15.941], [4.204, 2.941, 17.601], [2.288, 2.431, 21.583], [9.288, 7.685, 21.589], [7.537, 8.799, 21.88], [9.286, 10.212, 21.399], [5.602, 5.409, 19.297], [5.786, 7.685, 21.588], [2.287, 10.212, 21.396], [9.287, 6.206, 22.971], [9.286, 0.964, 22.98], [2.287, 6.208, 22.971], [0.407, 9.13, 19.798], [9.336, 5.234, 19.324], [0.537, 2.108, 23.395], [9.384, 10.407, 19.239], [5.787, 0.96, 22.978], [9.822, 4.15, 17.704], [8.987, 9.697, 15.597], [5.92, 1.986, 18.198], [5.423, 4.488, 17.642], [0.628, 6.299, 19.273], [2.144, 8.797, 18.076], [0.546, 1.203, 19.494], [9.286, 2.433, 21.585], [4.041, 10.164, 23.352], [7.628, 0.974, 19.513], [4.038, 4.912, 23.341], [4.024, 3.943, 19.725], [9.022, 6.87, 17.951], [1.685, 0.965, 17.283], [0.578, 7.581, 17.674], [9.288, 4.96, 21.383], [5.785, 2.432, 21.584], [7.536, 3.547, 21.866], [2.288, 7.686, 21.588], [0.034, 10.12, 14.582], [4.372, 3.765, 13.887], [2.287, 0.963, 22.978], [7.756, 8.958, 19.625], [0.537, 7.352, 23.4], [2.174, 3.749, 17.825], [1.152, 5.289, 12.577], [7.119, 1.484, 14.127], [2.579, 6.289, 17.418], [1.868, 5.088, 11.006], [9.11, 3.687, 15.748], [9.181, 6.664, 13.855], [3.506, 9.292, 16.098], [3.719, 3.541, 12.022], [3.663, 4.051, 15.755], [7.622, 2.421, 18.354], [8.654, 7.998, 14.81], [9.282, 1.627, 17.755], [5.632, 9.614, 17.8], [7.39, 0.302, 15.372], [7.919, 6.473, 12.695], [6.01, 7.104, 17.926], [2.893, 0.415, 15.928], [2.24, 0.89, 14.345], [7.544, 7.544, 18.632], [0.568, 6.586, 15.986], [0.556, 2.578, 18.085], [8.478, 2.58, 14.405], [2.282, 5.062, 13.908], [3.718, 1.239, 19.072]]}, "run_times": ["melt and quench of 2 cells with the learned potential PET-MAD, 64 runs (169 atoms): 3,325 to 6,371 s each on 4 vCPUs (AMD EPYC, Intel Xeon).", "r²SCAN relaxation, 128 runs (169 atoms): 109 to 1,990 s each on 16 vCPUs (AMD EPYC, Intel Xeon).", "HSE06 single point, 4 runs (169 atoms): 419 to 728 s each on 16 vCPUs (AMD EPYC, Intel Xeon)."]}